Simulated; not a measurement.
{"material": "amorphous SiO₂/largely crystalline HfO₂ with an oxide layer of 50% Ag and 50% Y, at 10.9×10¹⁴ cations/cm²", "family": "thinner and thicker dipole layers between amorphous silica and largely crystalline hafnia", "design": {"dopant": "Ag", "codopant": "Y", "share": 50, "cations": 12}, "added_cations_1e14_per_cm2": {"Ag": 5.44, "Y": 5.44}, "method": "Learned potentials made this structure. NEP89 quenched the two films, and PET-MAD relaxed them, and then, with every mass set to 25 u, melted the middle of the stack at 5000 K, held it at 3200 K for 4.5 ps, cooled it to 1400 K in 9 ps and then to 100 K, and relaxed it. r²SCAN at 500 eV (PAW, Γ point, dipole correction) then relaxed it for up to 12 steps, towards 0.12 eV/Å. Atoms tagged 0 stayed where the potentials put them, and those tagged 2 moved as one body. The undoped stacks' and crystalline oxides' values were calculated beforehand in the DFT code, with the same PAW files. A threshold shift is the vacuum step of a blank, which is the same stack with a layer of HfO₂, less this stack's. The blank's layer has as many cations as this one. What HSE06 adds to the blank is taken from a blank with eight. No cell was tested for whether bonds still join the silica to the hafnia.", "check_against_measurements": "At this dose the method failed its check. With La, Al and Y, mean shifts from the blank were 0.37 V off, where predicting no shift gives 0.29, though the three came out in the measured order. From the stack with no layer, which wasn't the check's zero, they were 0.20 V off. The measured values were interpolated or scaled from other doses, and the other elements and quantities are unchecked at this one. No measured shift was compared for Ag. Measured with Y alone, in other stacks: −0.14 V for 0.1 nm of its oxide, and −0.22 V for 0.7 nm (Zheng et al., IEEE Transactions on Electron Devices, 2022).", "limits": "There is no silicon channel, gate metal or fixed charge, and the layer was put at the interface by hand. The potentials have no explicit long-range electrostatics. PET-MAD's energies favour large dipoles more than r²SCAN's do, so it probably exaggerates differences between layers. The slab's free faces can set its gap. The melt's height is fixed by an assumed volume for each oxide, which the added thickness mostly repeats.", "note": "This is one small glass. Its step scatters from glass to glass by 0.6 to 1.2 V, depending on the layer, so only the mean of many is a prediction. A state's shares are as the DFT code divides it among the atoms, and another division would give other shares.", "zero_of_the_shifts": "The blank only adds HfO₂ to HfO₂, which should shift nothing, yet its vacuum step lies 0.41 ± 0.05 V from that of the stack with no layer, for an unknown cause. So the zero of these shifts is unsure by about that much, and those from the blank were mostly more negative than the measured ones.", "threshold_shift_of_all_cells_V": {"mean": -1.019, "standard_error": 0.088, "cells": 117, "mean_from_the_stack_with_no_layer": -0.579}, "r2SCAN": {"vacuum_step_hafnia_less_silica_eV": -2.492, "slab_gap_eV": 1.967, "highest_filled_state_shares": {"O": 0.4, "Si": 0.02, "Hf": 0.01, "Y": 0.01, "Ag": 0.57}, "lowest_empty_state_shares": {"O": 0.4, "Si": 0.0, "Hf": 0.51, "Y": 0.0, "Ag": 0.09}, "threshold_shift_V": 0.614, "largest_force_left_eV_per_angstrom": 0.112, "dopants": {"Ag": {"effective_coordination_number": 2.55, "oxygen_bond_angstrom": 2.213, "share_of_its_oxygens_on_Si": 0.5, "share_of_its_oxygens_on_Hf": 0.5}, "Y": {"effective_coordination_number": 5.65, "oxygen_bond_angstrom": 2.281, "share_of_its_oxygens_on_Si": 0.5, "share_of_its_oxygens_on_Hf": 0.53}}, "Si_O_Si_bridges": 40, "oxygens_on_one_Si": 16, "O_O_bonds": 0}, "structure_from_the_learned_potentials": {"cell_angstrom": [10.5, 10.5, 30.0], "elements": "O O O O O O Si O O O O Si O Si O O O O O O Si Si O O O Si O O Si Si O O Si O O O Si Si O O O Si O Si O Si O O O O O Si Si Si O O Si Si O Si O Si O Si O O O Si O O O Si O O O Hf O O O Hf Hf Hf O O O Hf Hf O O O O O O O O O O O Hf O O Hf O Hf O Hf O O Hf Hf O O Hf O O Hf Hf Hf O O O O O Hf Hf Hf O O O O O O Hf O O O Hf Hf O O Hf Hf O O O O O Y Ag O O Y O Ag Y Ag O O Y Ag Y Y O O Ag Ag O O", "tags": "100011010110110101000100011010111101001101001011100110001101101100100010121122221211212212122221111112212112212121122112222121111212211211122212111111111111111111111111", "positions_angstrom": [[10.097, 8.727, 12.461], [0.661, 9.747, 8.118], [6.392, 0.08, 5.853], [7.056, 6.276, 7.742], [9.066, 0.938, 11.503], [6.679, 4.492, 9.768], [3.548, 4.322, 8.364], [10.16, 1.75, 14.446], [1.014, 5.761, 5.495], [1.607, 9.402, 10.685], [10.188, 5.464, 12.326], [2.032, 4.522, 5.794], [4.315, 6.493, 11.895], [6.677, 9.208, 9.897], [0.21, 8.219, 6.0], [8.873, 2.257, 9.449], [8.786, 9.761, 6.842], [3.586, 5.343, 9.611], [6.623, 9.384, 8.267], [3.448, 2.837, 9.012], [7.683, 5.137, 8.673], [5.056, 7.928, 12.04], [4.848, 4.446, 7.395], [6.923, 8.059, 5.917], [3.56, 4.6, 5.142], [10.354, 6.13, 9.441], [4.836, 4.022, 11.552], [0.083, 6.417, 7.906], [1.53, 10.318, 9.378], [8.781, 2.547, 7.867], [7.943, 8.425, 10.439], [2.309, 4.626, 11.879], [0.842, 2.47, 15.321], [4.348, 9.01, 13.005], [0.452, 0.403, 5.739], [0.125, 2.99, 11.551], [10.4, 6.648, 6.296], [6.131, 1.59, 6.42], [0.675, 4.844, 9.915], [1.877, 7.432, 12.487], [1.228, 3.154, 5.345], [0.716, 4.524, 11.54], [7.602, 1.926, 6.979], [0.953, 1.858, 6.306], [0.146, 7.382, 10.379], [5.069, 4.354, 5.788], [8.759, 5.852, 9.704], [5.343, 8.488, 10.526], [7.031, 2.644, 11.608], [2.431, 1.623, 6.915], [10.278, 2.245, 7.36], [10.02, 1.895, 10.553], [7.378, 1.096, 11.6], [3.51, 1.493, 8.107], [5.62, 2.829, 5.468], [5.017, 1.381, 7.574], [8.172, 8.034, 15.889], [6.446, 4.133, 11.38], [8.871, 6.285, 5.81], [3.706, 5.15, 11.24], [0.753, 1.161, 9.855], [7.275, 6.494, 6.151], [8.578, 6.624, 15.182], [0.888, 8.233, 11.576], [2.263, 4.556, 7.406], [8.531, 4.134, 7.735], [6.657, 0.275, 10.442], [10.399, 9.663, 6.672], [6.222, 5.468, 5.396], [3.064, 0.186, 8.917], [1.438, 3.794, 14.629], [7.186, 9.444, 6.732], [4.068, 1.486, 21.068], [4.079, 10.189, 24.846], [4.481, 1.436, 17.695], [9.328, 7.633, 20.596], [9.316, 2.542, 22.844], [7.576, 7.749, 24.8], [7.582, 10.191, 24.849], [5.827, 3.79, 24.428], [5.883, 2.906, 20.747], [7.578, 1.131, 23.323], [0.512, 2.874, 20.937], [8.921, 8.692, 17.175], [4.077, 2.496, 24.796], [4.658, 0.194, 19.506], [4.082, 6.376, 23.322], [9.329, 0.012, 23.035], [0.152, 5.994, 21.213], [4.076, 4.939, 24.854], [4.716, 9.765, 16.054], [2.322, 2.536, 22.843], [0.582, 4.936, 24.858], [9.324, 7.79, 22.843], [5.831, 0.013, 23.031], [7.59, 3.939, 20.818], [9.581, 1.044, 18.91], [4.571, 6.224, 16.003], [2.551, 2.948, 20.676], [7.829, 9.027, 20.392], [3.011, 9.843, 18.679], [5.831, 9.041, 24.421], [5.824, 2.539, 22.84], [0.154, 2.598, 18.607], [7.577, 4.941, 24.858], [9.616, 4.229, 21.15], [5.585, 3.856, 18.913], [0.572, 2.494, 24.799], [9.326, 3.791, 24.433], [6.086, 7.951, 20.558], [5.83, 5.26, 23.038], [9.453, 4.123, 19.156], [7.579, 6.379, 23.328], [4.189, 6.627, 21.137], [3.424, 7.076, 18.617], [2.332, 9.038, 24.421], [0.582, 6.373, 23.326], [6.004, 2.782, 17.05], [5.981, 6.501, 19.069], [2.338, 7.785, 22.836], [7.571, 2.498, 24.801], [4.086, 7.747, 24.794], [9.33, 5.264, 23.046], [3.104, 0.161, 16.803], [4.078, 1.127, 23.321], [7.601, 5.214, 18.883], [0.529, 8.634, 20.438], [7.586, 6.552, 21.269], [6.458, 1.205, 19.868], [0.587, 7.744, 24.793], [5.77, 9.142, 18.658], [2.33, 5.258, 23.036], [9.33, 9.042, 24.426], [1.988, 1.818, 19.093], [8.887, 6.68, 18.938], [0.58, 10.185, 24.852], [4.579, 7.899, 17.112], [4.166, 5.392, 19.516], [4.25, 4.038, 21.12], [2.327, 0.01, 23.032], [0.578, 1.126, 23.326], [2.328, 3.79, 24.428], [4.509, 9.258, 20.918], [5.831, 7.788, 22.836], [7.251, 4.6, 17.059], [8.214, 9.227, 14.78], [7.123, 5.14, 12.442], [8.476, 6.96, 11.926], [8.14, 2.61, 14.956], [7.313, 1.396, 16.985], [7.216, 0.482, 13.089], [7.874, 10.335, 18.429], [0.123, 2.92, 16.715], [0.54, 8.381, 16.948], [9.412, 10.457, 13.523], [0.008, 5.568, 14.664], [2.414, 4.448, 19.375], [5.927, 3.39, 15.191], [6.009, 9.513, 14.281], [0.882, 0.155, 20.088], [2.65, 8.162, 20.421], [6.509, 5.547, 15.02], [1.951, 1.309, 15.695], [6.479, 7.713, 12.916], [2.954, 5.06, 15.321], [2.268, 8.011, 14.405], [6.542, 7.82, 16.117], [2.59, 8.61, 16.416]]}, "structure_after_r2SCAN": {"cell_angstrom": [10.5, 10.5, 30.0], "elements": "O O O O O O Si O O O O Si O Si O O O O O O Si Si O O O Si O O Si Si O O Si O O O Si Si O O O Si O Si O Si O O O O O Si Si Si O O Si Si O Si O Si O Si O O O Si O O O Si O O O Hf O O O Hf Hf Hf O O O Hf Hf O O O O O O O O O O O Hf O O Hf O Hf O Hf O O Hf Hf O O Hf O O Hf Hf Hf O O O O O Hf Hf Hf O O O O O O Hf O O O Hf Hf O O Hf Hf O O O O O Y Ag O O Y O Ag Y Ag O O Y Ag Y Y O O Ag Ag O O", "tags": "100011010110110101000100011010111101001101001011100110001101101100100010121122221211212212122221111112212112212121122112222121111212211211122212111111111111111111111111", "positions_angstrom": [[10.229, 8.616, 12.489], [0.661, 9.747, 8.118], [6.392, 0.08, 5.853], [7.056, 6.276, 7.742], [9.072, 0.832, 11.404], [6.665, 4.456, 9.727], [3.548, 4.322, 8.364], [10.145, 1.721, 14.232], [1.014, 5.761, 5.495], [1.602, 9.398, 10.66], [10.233, 5.43, 12.318], [2.032, 4.522, 5.794], [4.382, 6.337, 11.932], [6.687, 9.143, 9.884], [0.21, 8.219, 6.0], [8.858, 2.241, 9.439], [8.786, 9.761, 6.842], [3.608, 5.344, 9.608], [6.623, 9.384, 8.267], [3.448, 2.837, 9.012], [7.683, 5.137, 8.673], [5.084, 7.795, 11.973], [4.848, 4.446, 7.395], [6.923, 8.059, 5.917], [3.56, 4.6, 5.142], [10.345, 6.096, 9.428], [4.845, 3.901, 11.494], [0.083, 6.417, 7.906], [1.534, 10.322, 9.361], [8.781, 2.547, 7.867], [7.972, 8.443, 10.499], [2.328, 4.504, 11.815], [0.899, 2.398, 15.025], [4.38, 8.917, 12.888], [0.452, 0.403, 5.739], [0.07, 2.959, 11.534], [10.4, 6.648, 6.296], [6.131, 1.59, 6.42], [0.671, 4.815, 9.9], [2.0, 7.282, 12.229], [1.228, 3.154, 5.345], [0.727, 4.463, 11.519], [7.602, 1.926, 6.979], [0.953, 1.858, 6.306], [0.105, 7.376, 10.333], [5.069, 4.354, 5.788], [8.751, 5.828, 9.717], [5.387, 8.315, 10.451], [7.085, 2.579, 11.539], [2.431, 1.623, 6.915], [10.278, 2.245, 7.36], [10.014, 1.861, 10.517], [7.389, 1.023, 11.531], [3.51, 1.493, 8.107], [5.62, 2.829, 5.468], [5.017, 1.381, 7.574], [8.198, 7.854, 15.614], [6.448, 4.046, 11.313], [8.871, 6.285, 5.81], [3.722, 5.05, 11.214], [0.774, 1.174, 9.831], [7.275, 6.494, 6.151], [8.596, 6.474, 14.854], [0.942, 8.167, 11.489], [2.263, 4.556, 7.406], [8.531, 4.134, 7.735], [6.58, 0.203, 10.438], [10.399, 9.663, 6.672], [6.222, 5.468, 5.396], [3.064, 0.186, 8.917], [1.571, 3.631, 14.26], [7.186, 9.444, 6.732], [4.144, 1.275, 20.712], [4.151, 9.969, 24.477], [4.507, 1.272, 17.423], [9.387, 7.428, 20.213], [9.388, 2.322, 22.476], [7.647, 7.528, 24.432], [7.653, 9.971, 24.48], [5.898, 3.57, 24.06], [5.944, 2.713, 20.38], [7.65, 0.911, 22.954], [0.59, 2.712, 20.561], [8.976, 8.487, 16.896], [4.149, 2.276, 24.427], [4.766, -0.009, 19.171], [4.154, 6.156, 22.954], [9.4, -0.208, 22.666], [0.206, 5.789, 20.847], [4.148, 4.719, 24.485], [4.708, 9.628, 15.852], [2.394, 2.316, 22.474], [0.654, 4.716, 24.489], [9.395, 7.57, 22.474], [5.902, -0.207, 22.662], [7.637, 3.733, 20.492], [9.647, 0.917, 18.398], [4.596, 6.092, 15.718], [2.62, 2.705, 20.29], [7.9, 8.825, 20.045], [3.09, 9.634, 18.422], [5.903, 8.821, 24.052], [5.896, 2.319, 22.471], [0.25, 2.479, 18.236], [7.648, 4.72, 24.489], [9.665, 4.028, 20.782], [5.646, 3.659, 18.563], [0.644, 2.274, 24.43], [9.397, 3.57, 24.064], [6.153, 7.746, 20.203], [5.902, 5.04, 22.67], [9.484, 3.933, 18.815], [7.65, 6.159, 22.959], [4.243, 6.415, 20.794], [3.453, 6.882, 18.319], [2.404, 8.818, 24.052], [0.654, 6.153, 22.957], [6.049, 2.603, 16.666], [6.02, 6.291, 18.726], [2.41, 7.565, 22.467], [7.643, 2.277, 24.432], [4.157, 7.526, 24.425], [9.402, 5.043, 22.677], [3.074, 0.018, 16.575], [4.15, 0.907, 22.952], [7.647, 5.002, 18.516], [0.582, 8.45, 20.132], [7.662, 6.342, 20.91], [6.565, 1.009, 19.543], [0.659, 7.524, 24.424], [5.849, 8.932, 18.35], [2.402, 5.038, 22.667], [9.401, 8.822, 24.057], [2.029, 1.56, 18.723], [8.932, 6.466, 18.572], [0.652, 9.965, 24.483], [4.604, 7.751, 16.839], [4.206, 5.186, 19.161], [4.293, 3.828, 20.763], [2.398, -0.21, 22.663], [0.649, 0.906, 22.957], [2.4, 3.569, 24.06], [4.604, 9.059, 20.6], [5.903, 7.568, 22.467], [7.317, 4.374, 16.71], [8.24, 9.071, 14.544], [7.134, 5.037, 12.39], [8.538, 6.928, 11.961], [8.094, 2.661, 14.39], [7.258, 1.129, 16.557], [7.251, 0.447, 13.032], [7.93, 10.171, 18.056], [0.265, 2.996, 16.402], [0.562, 8.164, 16.581], [9.467, 10.373, 13.418], [0.338, 5.736, 14.574], [2.487, 4.182, 18.961], [5.886, 3.272, 14.85], [6.043, 9.452, 14.143], [0.852, -0.063, 19.657], [2.72, 7.997, 20.093], [6.494, 5.463, 14.652], [1.907, 1.148, 15.445], [6.483, 7.571, 12.87], [3.027, 4.895, 15.001], [2.362, 7.783, 14.178], [6.577, 7.685, 15.884], [2.599, 8.475, 16.171]]}, "run_times": ["melt and quench of 2 cells with the learned potential PET-MAD, 64 runs (168 atoms): 2,908 to 5,626 s each on 4 vCPUs (AMD EPYC, Intel Xeon).", "r²SCAN relaxation, 120 runs (168 atoms): 112 to 866 s each on 16 vCPUs (AMD EPYC, Intel Xeon).", "HSE06 single point, 4 runs (168 atoms): 666 to 1,757 s each on 16 vCPUs (AMD EPYC, Intel Xeon)."]}